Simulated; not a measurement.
{"formula": "AlN", "space_group": "R3m", "property": "large polarons", "method": {"name": "r²SCAN, by Fröhlich's model and Feynman's solution of it, from the band masses, the Born charges and the vibrations at Γ", "program": "dft", "known_error": "In our tests on six simple semiconductors and halides, the electrons' coupling lay within 20% of the value that follows from measurements in five (listed by Devreese, arXiv:cond-mat/0004497) and was half of it in CuCl (whose measured phonon we took from memory), and holes, edges of d or f bands and compounds of Pb, Bi or Po weren't tested."}, "notes": ["Masses are in electron masses, at the polar phonons' energy from each band edge, and α is the Fröhlich coupling. The model leaves out short-range forces, which can trap a carrier whatever its α.", "Here k is in the reciprocal vectors of the cell that is given.", "The remaining notes are on the crystal's structure and ground state.", "The gap in r²SCAN is typically 20 to 30% too narrow, by our tests."], "caution": "Some of these results are doubtful; see the notes after them.", "values": {"electron_frohlich_coupling": 0.854, "electron_polaron_binding_meV": 97, "electron_polaron_mass_m_e": 0.58, "hole_frohlich_coupling": 1.99, "hole_polaron_binding_meV": 231, "hole_polaron_mass_m_e": 4.0, "mean_longitudinal_polar_phonon_meV": 113}, "structure": {"cell": {"a": 3.096, "c": 37.681}, "sites": [["Al", "3a", 0, 0, 0], ["Al", "3a", 0, 0, 0.1332], ["Al", "3a", 0, 0, 0.2664], ["Al", "3a", 0, 0, 0.5329], ["Al", "3a", 0, 0, 0.733], ["N", "3a", 0, 0, 0.0828], ["N", "3a", 0, 0, 0.216], ["N", "3a", 0, 0, 0.4828], ["N", "3a", 0, 0, 0.6829], ["N", "3a", 0, 0, 0.9496]], "relaxed_in": "r²SCAN", "starting_structure": "a calculated one from the Open Quantum Materials Database"}, "ground_state": {"method": "r²SCAN", "program": "dft", "energy_above_hull_meV_per_atom": 16, "magnetic_order": "none"}, "notes_on_the_results": {"notes": ["ε∞ is 4.25 and ε₀ is 8.08, and 1/ε∞ − 1/ε₀, as a mean over directions, is 0.112. The longitudinal polar modes that screen most lie at about 113 meV.", "Electrons, at the zone-boundary point k = (0, 0.5, 1): the conductivity mass is 0.50, and α uses ⟨√m⟩² = 0.48. Summed over the polar modes, α is 0.85, and with a mean phonon of 113 meV the length √(ħ/2mω) is 8.4 Å. The polaron is bound by 97.4 meV, and its mass is 0.58.", "Holes, at Γ: the conductivity mass is 2.6, and α uses ⟨√m⟩² = 2.6. Summed over the polar modes, α is 1.99, and with a mean phonon of 113 meV the length √(ħ/2mω) is 3.6 Å. The polaron is bound by 231 meV, and its mass is 4.0. By direction and band, the masses run from about 1.4 to 4.8 or more, so one mass stands for them only roughly. So heavy a carrier, with so short a length, may really be a small polaron, which this model doesn't describe.", "Each band within 0.12 eV of an edge is calculated out to 0.4 Å⁻¹ from it, and interpolated smoothly between the calculated directions. The conductivity mass is from the carriers' mean squared speed in those bands, by Boltzmann's weights. Their kT is set to two fifths of the phonons' energy, so that a parabolic band's current would be carried at that energy.", "For the coupling and the range of masses, a band is taken as a parabola in each direction, which understates α and the polaron's mass where it flattens further out. Where it doesn't reach the phonons' energy, the parabola is fitted where it comes nearest to that, and is rough. In the coupling, a split-off band counts by its Boltzmann factor at 300 K, or is left out if it's over 0.04 eV away and flat in some direction. A polaron's mass is the conductivity mass times the factor that Feynman's whole solution gives for the ellipsoid that best fits its band.", "The remaining notes are on the crystal's structure and ground state.", "The crystal lies 16 meV per atom above another structure of this formula, a measured one (COD 9008860) in space group P6_3mc."]}, "run_times": {"this_property": ["r²SCAN DFPT Γ-point phonons, permittivity and Born charges with their ground state (10 atoms, 121 k-points, further k-points of its own for the field's response): 12 s on 16 vCPUs (AMD EPYC).", "r²SCAN single point with band energies, 2 runs (10 atoms, 121 k-points): 10 s (bands at 56 k-points) and 12 s (bands at 98 k-points) on 4 vCPUs (AMD EPYC).", "Together these used 4.7 vCPU-minutes."]}}